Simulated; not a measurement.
{"subject": "Diffusion of one N adatom on W(100)", "series": ["Adatoms on W(100), in which the adatom changes", "N adatoms on metals' bcc (100) faces, in which the substrate's metal changes"], "substrate": "The cell has W₉₆ and one adatom, in 12.65 × 12.65 Å at 90°, and is 23.4 Å high. It was cut from the bcc crystal (a = 3.162 Å in r²SCAN+rVV10), and its lowest 32 atoms are held. The clean slab was relaxed in each semilocal method, also from one random shake, after which it distorted by up to 0.27 Å in r²SCAN+rVV10 (which lowers the cell by 1.60 eV). Each method keeps its own lowest structure, and the others' began from r²SCAN+rVV10's. No other reconstruction was tried, whatever the real face does.", "method": {"r²SCAN+rVV10": "Plane-wave PAW in the DFT code, with a cutoff of 510 eV (the middle of a smooth one), 3 × 3 k-points centred on Γ, Gaussian smearing of 0.15 eV extrapolated to zero, and a dipole correction. Sites and saddles were run without spin, unless a test of each found a lower magnetic state. Each site and saddle is converged to 0.03 eV/Å on DFT's own forces, and each saddle's DFT curvature along its path is negative or nearly zero, unless a doubt says otherwise. Forces had an SCF tolerance of 1e-6 eV an atom, which is looser than the default. Each energy had the default, and the program's search for lower electronic states. In a magnetic slab that search keeps the order of the slab's moments.", "PBEsol": "Converged in the same way at its own lattice constant (-0.2%), with a cutoff of 510 eV. Its points began at r²SCAN+rVV10's, and it had no search of its own for other sites or paths.", "RPBE": "Converged in the same way at its own lattice constant (+1.1%), with a cutoff of 510 eV. Its points began at r²SCAN+rVV10's, and it had no search of its own for other sites or paths.", "search": "The learned potential PET-MAD-S v1.6.0 and then PET-OMat-S v1.0.0 and then PET-OMAD-S v1.0.0, corrected to this case's 66 r²SCAN+rVV10 points, proposed the structures. From 9 unlike places it found 16 sites and traced 75 paths between sites. Exchange with the surface's atoms isn't covered. Every energy here is DFT's, but which sites a saddle joins, and the stability of each point in other directions, rest on that corrected potential.", "left_out": "The energies have no zero-point or thermal part, and no spin–orbit coupling. The cell is neutral, and the surface has no defects but those named."}, "known_errors": ["Against 87 measured barriers on flat faces, mostly of metals, r²SCAN+rVV10's median error is 26% (0.08 eV), more often too high than too low, which misses our mark of 20%. Between cases that share an adatom or a substrate and differ by over 0.1 eV, it has the right order in 169 of 186 pairs, with a mean error of 47% of the mean difference. The measurements have errors too, and those of different laboratories sometimes differ severalfold. On the 67 that all three have, the median errors are 25% in r²SCAN+rVV10, 26% in PBEsol and 19% in RPBE.", "Against 26 measured adsorption energies of metal atoms, nearly all on metals, r²SCAN+rVV10's median error is 26% (0.53 eV; always guessing the measured median gives 15%), and it binds too strongly in 21. That misses our mark of 10%.", "A harder search from other starts, begun on another potential, was made for 24 random cases of this sort. It changed none of 31 barriers by over 0.03 eV, and 2 more had a value in only one of the searches. Rearranged structures are only met by chance, and it met one over 0.1 eV below the usual search's lowest in 1 of those cases. In one its lowest site was 1.6 eV (20%) higher.", "In 15 random cases on flat metals, two more layers with a finer k-mesh and more vacuum changed barriers by a mean of 0.01 eV (2% of their mean size) and at most 0.03 eV, and adsorption energies by a mean of 0.04 eV (1% or less of their mean size) and at most 0.14 eV. In 1 case the larger cell gave no barrier. In one more the two cells' lowest sites were unlike structures, 2.8 eV apart.", "In 11 random cases on flat metals, a wider cell changed barriers by a mean of 0.01 eV (3% of their mean size) and at most 0.07 eV, and adsorption energies by a mean of 0.04 eV (1% of their mean size) and at most 0.11 eV. In one more the two cells' lowest sites were unlike structures, 1.1 eV apart."], "meanings": "An adsorption energy is from the clean slab and the free atom, and is negative where the atom binds. A barrier for hopping is the highest saddle on the lowest route that was found from the adatom's lowest site to a copy of it, less that site's energy. A structure counts as rearranged, and not as a site, if an atom of the slab has left its place, or if the adatom lies over 2 Å below where it would touch the slab from above (by covalent radii).", "doubts": ["Some of these results are doubtful; see the notes after them."], "energies_eV": {"barrier for hopping, in the easiest direction": {"r²SCAN+rVV10": 0.774, "PBEsol": 0.872, "RPBE": 0.53}, "adsorption energy": {"r²SCAN+rVV10": -7.275, "PBEsol": -7.929, "RPBE": -6.799}}, "agreement_between_methods": ["The barrier for hopping spans 0.342 eV among these 3 methods, or 47% of their mean size.", "The adsorption energy spans 1.130 eV among these 3 methods, or 15% of their mean size.", "They agree on the sign of each energy that more than one of them gives."], "rates_per_second": {"about": "At 25, 100, 250 and 400 °C, for crossing one copy of that saddle from the site that its barrier counts from, by transition-state theory with no tunnelling or recrossing. Every method takes r²SCAN+rVV10's prefactors, which treat the adatom alone, on a held slab, as a quantum harmonic oscillator. The prefactors haven't been checked against measurements, and an error of 0.1 eV in a barrier changes a rate 49-fold at 25 °C and 5.6-fold at 400 °C.", "hopping, in the easiest direction": {"prefactor": "4.4e12, 4.7e12, 5.0e12, 5.2e12 (from vibrations of 10.7, 11.3 and 15.0 THz at the site, and 17.2 and 19.5 THz across the saddle)", "r²SCAN+rVV10": "3.7e-1, 1.7e2, 1.8e5, 8.3e6", "PBEsol": "8.1e-3, 7.9e0, 2.0e4, 1.5e6", "RPBE": "4.9e3, 3.3e5, 3.9e7, 5.6e8", "fastest_over_slowest": "6.0e5, 4.2e4, 2.0e3, 3.6e2"}}, "routes_in_r²SCAN+rVV10": {"barrier for hopping, in the easiest direction": "Routes of this height span the whole plane. On the corrected potential one of them has 3 moves, of 1.7, 2.2 and 1.7 Å, and advances by (-3.2, -3.2) Å."}, "sites_and_saddles_in_r²SCAN+rVV10": {"lowest site": {"place": "a fourfold hollow", "nearest_neighbours_A": "1 W at 2.17, 2 W at 2.18, 2 W at 2.19", "height_over_the_clean_slab's_outermost_atom_A": 0.56, "most_displaced_atom_of_the_slab": "W, by 0.31 Å", "adatom's_Bader_charge_e": -1.52, "adatom's_Hirshfeld_moment_muB": 0.0, "change_in_the_work_function_eV": -0.15, "atoms_around_the_adatom_A": "N 0.00 0.00 0.00; W -1.49 1.49 -0.52; W -1.36 -1.62 -0.56; W 1.62 1.36 -0.56; W 0.05 -0.05 -2.19; W 1.50 -1.49 -0.58; W -3.08 -0.10 -2.05; W 0.10 3.08 -2.05; W 3.22 -0.06 -2.01; W 0.06 -3.22 -2.01"}, "saddle of the hop": {"energy_over_the_lowest_site_eV": 0.774, "place": "0.6 Å from a bridge", "nearest_neighbours_A": "1 W at 1.89, 1 W at 1.90", "height_over_the_clean_slab's_outermost_atom_A": 1.14, "most_displaced_atom_of_the_slab": "W, by 0.55 Å", "adatom's_Bader_charge_e": -1.25, "adatom's_Hirshfeld_moment_muB": 0.0, "cell's_moment_muB": 0.57, "change_in_the_work_function_eV": 0.03, "adatom's_rough_share_of_the_motion_along_the_path": 0.85, "atoms_around_the_adatom_A": "N 0.00 0.00 0.00; W 0.73 1.40 -1.04; W 0.48 -1.49 -1.07; W -1.04 -0.07 -2.60; W -2.51 -1.89 -1.17; W 2.18 -0.09 -2.61; W -2.80 1.69 -1.15; W -0.96 3.05 -2.62; W 3.57 1.73 -1.14"}, "other site 1": {"energy_over_the_lowest_site_eV": 0.0, "place": "a fourfold hollow", "nearest_neighbours_A": "1 W at 2.17, 4 W at 2.19", "height_over_the_clean_slab's_outermost_atom_A": 0.56, "most_displaced_atom_of_the_slab": "W, by 0.58 Å", "adatom's_Bader_charge_e": -1.52, "adatom's_Hirshfeld_moment_muB": 0.0, "change_in_the_work_function_eV": -0.15, "atoms_around_the_adatom_A": "N 0.00 0.00 0.00; W 1.49 -1.49 -0.52; W -1.62 -1.36 -0.56; W 1.36 1.62 -0.56; W -0.05 0.05 -2.19; W -1.49 1.49 -0.58; W -0.10 -3.08 -2.05; W 3.08 0.10 -2.05; W -3.22 0.06 -2.01; W -0.06 3.22 -2.01"}, "other site 2": {"energy_over_the_lowest_site_eV": 0.0, "place": "0.3 Å from a fourfold hollow", "nearest_neighbours_A": "3 W at 2.18, 1 W at 2.19, 1 W at 2.20", "height_over_the_clean_slab's_outermost_atom_A": 0.56, "most_displaced_atom_of_the_slab": "W, by 0.48 Å", "adatom's_Bader_charge_e": -1.52, "adatom's_Hirshfeld_moment_muB": 0.0, "change_in_the_work_function_eV": -0.15, "atoms_around_the_adatom_A": "N 0.00 0.00 0.00; W 1.36 -1.61 -0.56; W -1.61 1.36 -0.56; W 1.50 1.50 -0.52; W -0.05 -0.05 -2.19; W -1.50 -1.50 -0.58; W 3.08 -0.10 -2.05; W -0.10 3.08 -2.05; W -0.06 -3.22 -2.01; W -3.22 -0.06 -2.01"}, "other site 3": {"energy_over_the_lowest_site_eV": 0.585, "place": "a bridge", "nearest_neighbours_A": "2 W at 1.88", "height_over_the_clean_slab's_outermost_atom_A": 1.41, "most_displaced_atom_of_the_slab": "W, by 0.55 Å", "adatom's_Bader_charge_e": -1.21, "adatom's_Hirshfeld_moment_muB": 0.0, "change_in_the_work_function_eV": 0.08, "atoms_around_the_adatom_A": "N 0.00 0.00 0.00; W -0.18 -1.39 -1.25; W 0.18 1.39 -1.25; W 1.60 -0.01 -2.88; W -1.60 0.01 -2.88; W 3.01 1.81 -1.42; W -3.01 -1.81 -1.42; W 3.37 -1.77 -1.42; W -3.37 1.77 -1.42"}}, "clean_surface": {"work_function_eV": {"r²SCAN+rVV10": 4.43, "PBEsol": 4.42, "RPBE": 4.17}, "top_layer's_d_band_centre_from_the_Fermi_level_eV": {"r²SCAN+rVV10": {"W": 0.11}}, "largest_Hirshfeld_moment_of_an_atom_muB": {"r²SCAN+rVV10": 0.46, "PBEsol": 0.0, "RPBE": 0.0}}, "free_atom": {"moment_muB": {"r²SCAN+rVV10": 3.0, "PBEsol": 3.0, "RPBE": 3.0}}, "notes_on_the_results": {"doubts": ["At the saddle of the hop an atom far from the adatom has moved by 0.5 Å, so its energy probably depends on the cell's size.", "At the other site 1 an atom far from the adatom has moved by 0.5 Å, so its energy probably depends on the cell's size.", "At the other site 2 an atom far from the adatom has moved by 0.4 Å, so its energy probably depends on the cell's size.", "At the other site 3 an atom far from the adatom has moved by 0.5 Å, so its energy probably depends on the cell's size.", "For the clean slab, the program warned in r²SCAN+rVV10 that a lower electronic state was seen but not reached.", "The clean slab is magnetic in r²SCAN+rVV10 (up to 0.46 μB on an atom), but not in PBEsol and RPBE. That magnetism may be an error of the functional, which its values then carry."]}, "run_times": ["r²SCAN+rVV10 relaxation of a bulk metal in the DFT code (1 atoms): 9 s on 8 vCPUs (AMD EPYC).", "r²SCAN+rVV10 relaxation of a clean slab (96 atoms): 1,709 s on 16 vCPUs (AMD EPYC).", "search for sites and paths on the learned potential PET-MAD-S v1.6.0 (97 atoms): 235 s on 8 vCPUs (Intel Xeon).", "r²SCAN+rVV10 single points that steer the search in the DFT code, 6 runs (97 atoms): 123 to 1,187 s each on 16 vCPUs (AMD EPYC, Intel Xeon).", "search for sites and paths on the learned potential PET-OMat-S v1.0.0, corrected to the DFT points so far (97 atoms): 2,251 s on 8 vCPUs (AMD EPYC).", "search for sites and paths on the learned potential PET-OMat-S v1.0.0, corrected to the DFT points so far, 2 runs (97 atoms): 1,244 to 1,997 s each on 16 vCPUs (AMD EPYC, Intel Xeon).", "r²SCAN+rVV10 points that settle a minimum, and its search for lower states, in the DFT code, 3 runs (97 atoms): 1,892 to 4,654 s each on 16 vCPUs (AMD EPYC, Intel Xeon).", "r²SCAN+rVV10 points that settle a saddle, and its search for lower states, in the DFT code, 5 runs (97 atoms): 4,717 to 11,457 s each on 16 vCPUs (AMD EPYC, Intel Xeon).", "search for sites and paths on the learned potential PET-OMAD-S v1.0.0, corrected to the DFT points so far, 4 runs (97 atoms): 1,687 to 2,178 s each on 16 vCPUs (AMD EPYC, Intel Xeon).", "r²SCAN+rVV10 single points that steer the search in the DFT code (97 atoms): 22 s on one H100.", "r²SCAN+rVV10 points that settle a minimum, and its search for lower states, in the DFT code (97 atoms): 104 s on one H100.", "r²SCAN+rVV10 single point of a clean slab, with the search for lower states, in the DFT code (96 atoms): 168 s on one H100.", "r²SCAN+rVV10 states of a free atom in the DFT code (1 atoms): 41 s on 8 vCPUs (AMD EPYC).", "r²SCAN+rVV10 single points for the adatom's vibrations in the DFT code, 3 runs (97 atoms): 30 to 82 s each on one H100.", "PBEsol relaxation of a bulk metal in the DFT code (1 atoms): 8 s on 8 vCPUs (AMD EPYC).", "PBEsol relaxation of a clean slab, 2 runs (96 atoms): 51 to 537 s each on 16 vCPUs (AMD EPYC).", "PBEsol single point of a clean slab, with the search for lower states, in the DFT code (96 atoms): 2,981 s on 16 vCPUs (Intel Xeon).", "PBEsol states of a free atom in the DFT code (1 atoms): 15 s on 8 vCPUs (AMD EPYC).", "PBEsol points that settle a minimum, and its search for lower states, in the DFT code, 2 runs (97 atoms): 46 to 47 s each on one H100.", "PBEsol points that settle a saddle, and its search for lower states, in the DFT code, 2 runs (97 atoms): 64 to 80 s each on one H100.", "RPBE relaxation of a bulk metal in the DFT code (1 atoms): 7 s on 8 vCPUs (AMD EPYC).", "RPBE relaxation of a clean slab, 2 runs (96 atoms): 40 to 506 s each on 16 vCPUs (AMD EPYC).", "RPBE single point of a clean slab, with the search for lower states, in the DFT code (96 atoms): 1,370 s on 16 vCPUs (AMD EPYC 9755).", "RPBE states of a free atom in the DFT code (1 atoms): 16 s on 8 vCPUs (AMD EPYC).", "RPBE points that settle a minimum, and its search for lower states, in the DFT code, 2 runs (97 atoms): 48 to 55 s each on one H100.", "RPBE points that settle a saddle, and its search for lower states, in the DFT code, 2 runs (97 atoms): 54 to 55 s each on one H100."]}